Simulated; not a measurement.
{"formula": "Ca4MnF10", "space_group": "R-3m", "property": "band gap and magnetic moments under pressure", "method": {"name": "r²SCAN+U (U = 1.7 eV on Mn), from cells of slightly less and more volume with the shape and atoms relaxed, at 0 K", "program": "dft", "known_error": "In our tests of r²SCAN on nine mostly stiff crystals without moments, the gap's dE/d ln V was on average 1.0 eV from the measured one and its dE/dP 7 meV per GPa, though a soft crystal's error per GPa can be many times that, and those tests say nothing of a magnet's slopes."}, "notes": ["The remaining notes are on the crystal's structure and ground state.", "In our tests on five chlorides and bromides, the gap in r²SCAN with a U was up to 1.5 eV too narrow. We have tested no fluoride, whose gap may be several eV too narrow.", "r²SCAN+U can choose the wrong magnetic order, or give one to a crystal that really has none."], "caution": "Some of these results are doubtful; see the notes after them.", "values": {"gap_slope_with_pressure_meV_per_GPa": 8.1, "gap_slope_with_log_volume_eV": -0.75, "least_direct_gap_slope_with_log_volume_eV": -0.78, "log_moment_slope_with_log_volume": 0.03, "hydrostatic_bulk_modulus_GPa": 93.5}, "structure": {"cell": {"a": 3.817, "c": 46.475}, "sites": [["Ca", "6c", 0, 0, 0.2007], ["Ca", "6c", 0, 0, 0.3978], ["Mn", "3a", 0, 0, 0], ["F", "6c", 0, 0, 0.0472], ["F", "6c", 0, 0, 0.1498], ["F", "6c", 0, 0, 0.2517], ["F", "6c", 0, 0, 0.3479], ["F", "6c", 0, 0, 0.4488]], "relaxed_in": "r²SCAN+U (U = 1.7 eV on Mn)", "starting_structure": "a calculated one from the Alexandria database"}, "ground_state": {"method": "r²SCAN+U", "program": "dft", "energy_above_hull_meV_per_atom": 11, "band_gap_eV": 5.29, "magnetic_order": "antiferromagnetic"}, "notes_on_the_results": {"notes": ["With 2% less and more volume (steps of 0.02 in ln V), and the shape and atoms relaxed, in the same magnetic order, the pressure changes by +1.96 and −1.78 GPa, which is a bulk modulus of 93.5 GPa. Each 1% of volume changes a by 0.34% and c by 0.32%.", "The r²SCAN+U gap changes by +15 meV when squeezed and by −15 meV when stretched, so dE/d ln V is −0.75 eV and dE/dP is 8.1 meV per GPa.", "The least direct gap changes by +15 meV when squeezed and by −16 meV when stretched, so its dE/d ln V is −0.78 eV and its dE/dP is 8.3 meV per GPa.", "The integral of the spin density's size, which is 0.33 μB per atom, changes by −0.06% when squeezed and by +0.06% when stretched, so d ln m/d ln V is 0.03.", "A slope of under 1 eV in the volume is within the method's error, so even its sign is unsure."]}, "run_times": {"this_property": ["r²SCAN+U relaxation in a fixed cell, 7 runs (30 atoms, 100 k-points, spin-polarised): from 38 s (2 steps) to 64 s (4 steps) on 16 vCPUs (AMD EPYC), summing to 6.2 min.", "r²SCAN+U single point with band energies, 3 runs (30 atoms, 100 k-points, bands at 32 k-points, spin-polarised): 31 to 40 s each on 16 vCPUs (AMD EPYC), summing to 1.7 min.", "Together these used 2.1 vCPU-hours."]}}